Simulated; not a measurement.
{"formula": "CsKTl2Br4", "space_group": "P2/m", "property": "refractive index and optical absorption", "method": {"name": "r²SCAN+rVV10 by independent particles, moved to HSE06's gap, without excitons, local fields, phonons or spin–orbit coupling", "program": "dft", "known_error": "In our tests on 54 crystals with direct gaps over 1.2 eV, it missed the refractive index measured below the gap by 3% on average, while Abbe numbers were about a quarter too high, and absorption near the edge was often only half the measured."}, "notes": ["If p, d or f levels of Tl form a band edge, spin–orbit coupling mixes them, which can brighten a weak or forbidden transition, though not one that parity forbids, and can shrink the spread between polarisations.", "The onsets share the error of HSE06's gap. In our tests on ten halides of Tl or Pb, HSE06 without spin–orbit coupling missed the measured gap by 0.3 eV on average, either way.", "In our tests on five halides of Tl or Pb, HSE06's gap with the coupling was 0.4 to 1.0 eV narrower than the measured one.", "Coordinates of k are in the reciprocal axes of the conventional cell.", "The remaining notes are on the crystal's structure and ground state.", "Without spin–orbit coupling, the gap in r²SCAN+rVV10 of a halide of Tl or Pb is typically about 10% too narrow.", "With spin–orbit coupling a gap in r²SCAN+rVV10 is usually too narrow, so it needn't be nearer the real one than the gap without."], "caution": "Some of these results are doubtful; see the notes after them.", "values": {"refractive_index_at_long_wavelengths": 1.87, "electronic_permittivity": 3.5, "refractive_index_at_589_nm": 1.93, "refractive_index_at_589_nm_by_polarisation": {"nearly perpendicular to the bc plane": 1.92, "along b": 1.93, "at 6° from c": 1.93}, "birefringence_at_long_wavelengths": 0.012, "birefringence_at_589_nm": 0.014, "abbe_number": 21, "onset_of_direct_absorption_at_1_per_μm_eV": 4.36, "onset_above_band_gap_eV": 0.58, "onset_of_direct_absorption_at_10_per_μm_eV": 4.94, "direct_absorption_at_589_nm_per_μm": 0, "efficiency_of_an_ideal_solar_cell_0.5_μm_thick_by_direct_absorption_percent": 0.0}, "structure": {"cell": {"a": 8.257, "b": 4.767, "c": 8.319, "beta": 109.34}, "sites": [["Cs", "1a", 0, 0, 0], ["K", "1f", 0, 0.5, 0.5], ["Tl", "1e", 0.5, 0.5, 0], ["Tl", "1g", 0.5, 0, 0.5], ["Br", "2m", 0.2541, 0, 0.7395], ["Br", "2n", 0.2636, 0.5, 0.2673]], "relaxed_in": "r²SCAN+rVV10", "starting_structure": "a calculated one from the Alexandria database"}, "ground_state": {"method": "r²SCAN+rVV10", "program": "dft", "energy_above_hull_meV_per_atom": 46, "magnetic_order": "none"}, "notes_on_the_results": {"notes": ["Every transition is moved up by 0.53 eV, which makes the least direct gap 3.90 eV, as in HSE06. The band gap in HSE06 is 3.78 eV, and without phonons nothing is absorbed between the two.", "The transition across r²SCAN+rVV10's least direct gap, at the zone-boundary point k = (0.5, 0, 0), is weak: its Kane energy 2|p|²/m is 0.55 eV, as a mean over polarisations. The first transition at that point whose mean Kane energy is 1 eV or more lies 1.00 eV higher.", "Direct absorption that is under 1 per μm, but can still matter in a thick piece, begins at the least direct gap of 3.90 eV.", "Some polarisation reaches 1 per μm at 4.00 eV, and at 4.47 eV all of them do, a spread of 0.47 eV. The first polarisation lies perpendicular to the bc plane and the last perpendicular to the ab plane, 75° apart.", "Up to 11 eV, the mean ε₂, smoothed by 0.1 eV, has peaks of 6.6 at 6.2 eV, 5.0 at 7.3 eV, 2.5 at 9.0 eV and 2.4 at 10.4 eV.", "Spin–orbit coupling, which is left out, narrows the least direct gap by 0.23 eV, and may move the onsets by as much."]}, "run_times": {"this_property": ["HSE06 single point with band energies (8 atoms, 16 k-points, bands at 2 k-points): 7 s on 16 vCPUs (AMD EPYC).", "r²SCAN+rVV10 single point with independent-particle optics (8 atoms, 54 k-points, 89 bands, k·p interpolation between the k-points): 89 s on 4 vCPUs (Intel Xeon).", "r²SCAN+rVV10 single point with independent-particle optics (8 atoms, 54 k-points, 1 k-point for the optics, 21 empty bands): 26 s on 4 vCPUs (Intel Xeon).", "Together these used 9.5 vCPU-minutes."]}}